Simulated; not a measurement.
{"formula": "Cu13MoSi3S16", "space_group": "P-43n", "property": "relaxed structure and formation energy", "method": {"name": "r²SCAN", "program": "dft", "known_error": "On compounds other than oxides and halides in our tests, it missed measured formation enthalpies by 0.06 eV per atom and volumes by 1.6% on average. Its competing phases and elements may have used any of our builds. Put on one zero, their energies agreed within 0.13 meV per atom in nine of ten, but about one magnetic run in fifty ended in another state."}, "notes": ["A learned potential took the relaxation's first steps, and DFT finished it. No distortion of lower symmetry was looked for, except any that an order of spins or orbitals brings, so the crystal may be unstable against one.", "The hull is built from a list of measured and predicted phases of these elements, in the same method. Most of those were relaxed by a learned potential and then loosely by DFT, which in a few left the potential's cell as it was.", "In our tests the cohesive energies of 22 transition metals missed by 0.4 eV per atom on average, and a compound carries its elements' errors in proportion.", "The states at the Fermi level are averaged over about 0.1 eV.", "A label such as Cu1 counts that element's sites, in the structure's order.", "Our list of phases has no other structure of this formula, so none was compared."], "values": {"formation_energy_eV_per_atom": -0.534, "energy_above_hull_meV_per_atom": 0, "cohesive_energy_eV_per_atom": 4.1, "band_gap_eV": 0.0, "states_at_fermi_level_per_eV_per_atom": 0.37, "unenhanced_sommerfeld_coefficient_mJ_per_K2_per_mol_of_atoms": 0.88, "density_g_per_cm3": 4.4, "volume_Å3_per_atom": 17.36, "magnetic_order": "none", "dimensions_of_bonding": 3, "is_polar": false, "nearest_neighbours_Å": {"Si–S": 2.15, "Mo–S": 2.26, "Cu–S": 2.27}, "neighbours": {"Cu1 and Cu2": "4 S at 2.27 to 2.32 Å [CuS₄ tetrahedron, angles 106 to 113°]", "Cu3": "4 S (2 at 2.29 and 2 at 2.32 Å) and 1 Mo at 2.72 Å [CuS₄ tetrahedron, angles 105 to 112°]", "Mo": "4 S at 2.26 Å and 6 Cu at 2.72 Å [MoS₄ tetrahedron]", "Si": "4 S at 2.15 Å [SiS₄ tetrahedron]", "S1": "1 Mo at 2.26 Å and 4 Cu at 2.32 Å", "S2": "1 Si at 2.15 Å and 3 Cu (1 at 2.27 and 2 at 2.29 Å)"}, "shortest_distances_of_other_pairs_Å": {"Cu–Cu": 3.63, "Cu–Si": 3.63}, "lowest_mixture_of_other_formulas": [{"formula": "Cu3SiS4", "space_group": "I-42m", "share_of_atoms": 0.727, "formation_energy_eV_per_atom": -0.536, "structure_is_from": "Alexandria"}, {"formula": "Cu3S2", "space_group": "P-42_1m", "share_of_atoms": 0.151, "formation_energy_eV_per_atom": -0.267, "structure_is_by_analogy": true}, {"formula": "MoS2", "space_group": "P6_3/mmc", "share_of_atoms": 0.091, "formation_energy_eV_per_atom": -0.977, "structure_is_from": "the Materials Project"}, {"formula": "Cu", "share_of_atoms": 0.03}], "energy_above_that_mixture_meV_per_atom": -14}, "structure": {"cell": {"a": 10.464}, "sites": [["Cu", "6c", 0.25, 0.5, 0], ["Cu", "8e", 0.2474, 0.2474, 0.2474], ["Cu", "12f", 0.2596, 0, 0], ["Mo", "2a", 0, 0, 0], ["Si", "6d", 0.25, 0, 0.5], ["S", "8e", 0.3752, 0.3752, 0.3752], ["S", "24i", 0.117, 0.3778, 0.6333]], "relaxed_in": "r²SCAN", "before_relaxation": {"source": "a guess, made by putting other elements into another crystal's structure, and relaxing or resizing it with learned potentials", "space_group": "P-43n", "cell": {"a": 10.477}, "sites": [["Cu", "6c", 0.25, 0.5, 0], ["Cu", "8e", 0.245, 0.245, 0.245], ["Cu", "12f", 0.2607, 0, 0], ["Mo", "2a", 0, 0, 0], ["Si", "6d", 0.25, 0, 0.5], ["S", "8e", 0.3755, 0.3755, 0.3755], ["S", "24i", 0.117, 0.3781, 0.633]]}}, "notes_on_the_results": {"notes": ["Through its 4 S, Cu1 shares corners with 8 Cu (Cu–S–Cu 105 to 109°) and 4 Si. Through its 4 S, Cu2 shares corners with 9 Cu (Cu–S–Cu 107 to 109°), 1 Mo and 3 Si. Through its 4 S, Cu3 shares an edge with 1 Mo, and corners with 10 Cu (Cu–S–Cu 105 to 112°) and 2 Si. Through its 4 S, Mo shares edges with 6 Cu, and corners with 4 Cu. Through its 4 S, Si shares corners with 12 Cu.", "The formation energy is relative to fcc Cu, bcc Mo, diamond Si and orthorhombic S₈.", "The relaxed crystal is itself among the listed phases, one built by analogy with a form of Cu₁₃Ge₃MoS₁₆.", "No lower state came from starting with parallel or opposed spins.", "Its Fermi level lies less than 0.1 eV below a gap of about 0.9 eV, with 2 holes between them for every 66 atoms."]}, "run_times": {"relaxation_and_ground_state": ["The learned potential PET-MAD, first guess at the structure, which DFT may not use (66 atoms): 11 s on 4 vCPUs (AMD EPYC).", "r²SCAN single point, 10 runs: from 24 s (66 atoms, 32 k-points, light settings) to 2.6 min (132 atoms, 16 k-points, spin-polarised, light settings) on 16 vCPUs, summing to 12 min.", "r²SCAN relaxation (66 atoms, 32 k-points, 5 steps): 54 s on 16 vCPUs (Intel Xeon).", "r²SCAN single point with band energies, 2 runs (66 atoms, 54 k-points, bands at 19 k-points): 87 s to 2.0 min each on 16 vCPUs (Intel Xeon).", "Together these used 4.4 vCPU-hours."]}}